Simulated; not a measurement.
{"formula": "Mg5TeSe4", "space_group": "P3m1", "property": "spin–orbit splittings at the band edges", "method": {"name": "r²SCAN with spin–orbit coupling", "program": "dft", "known_error": "In our tests on 11 semiconductors with no atom heavier than tellurium, r²SCAN's split-off energies were typically 5% under the measured ones (in Carrier and Wei, arXiv:cond-mat/0403409), while its gaps are usually too narrow, and its spin splittings have had only one test against measurement (Sakano et al., arXiv:1205.3005)."}, "notes": ["The bands, and so the gap, were made self-consistent with spin–orbit coupling, with no atom moved.", "The remaining notes are on the crystal's structure and ground state.", "The gap in r²SCAN+rVV10 is typically 20 to 30% too narrow, by our tests.", "With spin–orbit coupling a gap in r²SCAN+rVV10 is usually too narrow, so it needn't be nearer the real one than the gap without."], "structure": {"cell": {"a": 4.278, "c": 34.588}, "sites": [["Mg", "1a", 0, 0, 0], ["Mg", "1a", 0, 0, 0.1933], ["Mg", "1a", 0, 0, 0.3869], ["Mg", "1a", 0, 0, 0.5804], ["Mg", "1a", 0, 0, 0.7903], ["Mg", "1b", "1/3", "2/3", 0.0966], ["Mg", "1b", "1/3", "2/3", 0.2901], ["Mg", "1b", "1/3", "2/3", 0.4837], ["Mg", "1b", "1/3", "2/3", 0.6772], ["Mg", "1b", "1/3", "2/3", 0.8869], ["Te", "1a", 0, 0, 0.7096], ["Te", "1a", 0, 0, 0.9193], ["Se", "1a", 0, 0, 0.119], ["Se", "1a", 0, 0, 0.3125], ["Se", "1a", 0, 0, 0.5061], ["Se", "1b", "1/3", "2/3", 0.0222], ["Se", "1b", "1/3", "2/3", 0.2158], ["Se", "1b", "1/3", "2/3", 0.4093], ["Se", "1b", "1/3", "2/3", 0.6029], ["Se", "1b", "1/3", "2/3", 0.8126]], "relaxed_in": "r²SCAN+rVV10", "starting_structure": "a calculated one from the Alexandria database"}, "values": {"r²SCAN_gap_without_the_coupling_eV": 2.18, "r²SCAN_gap_with_the_coupling_eV": 1.91, "valence_top_at": "Γ", "conduction_bottom_at": "Γ", "valence_spin_splitting_meV": 0, "valence_spin_splitting_coefficient_α_eV_Å": "under 0.05", "conduction_spin_splitting_meV": 0, "conduction_spin_splitting_coefficient_α_eV_Å": "under 0.05"}, "ground_state": {"method": "r²SCAN+rVV10", "program": "dft", "energy_above_hull_meV_per_atom": 31, "magnetic_order": "none"}, "notes_on_the_results": {"notes": ["Without the coupling, neither edge is a threefold level that lies clear of the other bands, so no split-off energy is given.", "Spins at the valence edge: the band's two branches lie within 1 meV of each other. Near A they have no splitting that is linear in k, or one with a coefficient under 0.05 eV Å.", "Spins at the conduction edge: the band's two branches lie within 1 meV of each other. Near Γ they have no splitting that is linear in k, or one with a coefficient under 0.05 eV Å."]}, "run_times": {"this_property": ["r²SCAN single point (20 atoms, 27 k-points): 32 s on 4 vCPUs (AMD EPYC).", "r²SCAN single point (20 atoms, 144 k-points): 18 s on 16 vCPUs (AMD EPYC).", "r²SCAN single point with band energies (20 atoms, 27 k-points, bands at 26 k-points): 24 s on 16 vCPUs (AMD EPYC).", "r²SCAN single point with band energies (20 atoms, 27 k-points, bands at 6 k-points): 25 s on 4 vCPUs (AMD EPYC).", "r²SCAN+SOC single point with band energies (20 atoms, 27 k-points, with a search for the band edges): 8.3 min on 16 vCPUs (AMD EPYC).", "Together these used 2.5 vCPU-hours."]}}